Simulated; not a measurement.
{"material": "amorphous SiO₂/largely crystalline HfO₂ with an oxide layer of Gd, at 3.6×10¹⁴ cations/cm²", "family": "thinner and thicker dipole layers between amorphous silica and largely crystalline hafnia", "design": {"dopant": "Gd", "codopant": null, "share": 50, "cations": 4}, "added_cations_1e14_per_cm2": {"Gd": 3.63}, "method": "Learned potentials made this structure. NEP89 quenched the two films, and PET-MAD relaxed them, and then, with every mass set to 25 u, melted the middle of the stack at 5000 K, held it at 3200 K for 4.5 ps, cooled it to 1400 K in 9 ps and then to 100 K, and relaxed it. r²SCAN in VASP at 420 eV (PAW, Γ point, dipole correction) then relaxed it for up to 12 steps, towards 0.12 eV/Å. Atoms tagged 0 stayed where the potentials put them, and those tagged 2 moved as one body. A threshold shift is the vacuum step of a blank, which is the same stack with a layer of HfO₂, less this stack's. The learned potential is poor for open 4f shells, so it melted Y in place of Gd, and only the DFT relaxation tells the two apart. There Gd is trivalent, with its 4f electrons held in the core, so their levels are left out of the gap. Our DFT code has no PAW file of Eu, Gd or Yb with 4f in the core, so VASP calculated these cells. The undoped ones are our DFT code's. The blank's layer has as many cations as this one. What HSE06 adds to the blank is taken from a blank with eight. No cell was tested for whether bonds still join the silica to the hafnia.", "check_against_measurements": "At this dose the method failed its check. With La, Al and Y, mean shifts from the blank were 0.165 V off, where predicting no shift gives 0.166, though the three came out in the measured order. From the stack with no layer, which wasn't the check's zero, they were 0.05 V off. The measured values were interpolated or scaled from other doses, and the other elements and quantities are unchecked at this one. Measured with Gd alone, in other stacks: about −0.35 V from a cap of unknown dose, though +0.11 V without the gate's silicon overlayer (Caraveo-Frescas et al., Applied Physics Letters, 2012).", "limits": "There is no silicon channel, gate metal or fixed charge, and the layer was put at the interface by hand. The potentials have no explicit long-range electrostatics. PET-MAD's energies favour large dipoles more than r²SCAN's do, so it probably exaggerates differences between layers. The slab's free faces can set its gap. The melt's height is fixed by an assumed volume for each oxide, which the added thickness mostly repeats.", "note": "This is one small glass. Its step scatters from glass to glass by 0.6 to 1.2 V, depending on the layer, so only the mean of many is a prediction. A state's shares are of its weight inside VASP's PAW spheres, and another division would give other shares.", "zero_of_the_shifts": "The blank only adds HfO₂ to HfO₂, which should shift nothing, yet its vacuum step lies 0.21 ± 0.05 V from that of the stack with no layer, for an unknown cause. So the zero of these shifts is unsure by about that much, and those from the blank were mostly more negative than the measured ones.", "threshold_shift_of_all_cells_V": {"mean": -0.266, "standard_error": 0.08, "cells": 127, "mean_from_the_stack_with_no_layer": -0.051}, "r2SCAN": {"vacuum_step_hafnia_less_silica_eV": -2.442, "slab_gap_eV": 3.205, "highest_filled_state_shares": {"O": 0.94, "Si": 0.02, "Hf": 0.0, "Gd": 0.04}, "lowest_empty_state_shares": {"O": 0.14, "Si": 0.0, "Hf": 0.85, "Gd": 0.0}, "threshold_shift_V": 1.454, "largest_force_left_eV_per_angstrom": 0.431, "dopants": {"Gd": {"effective_coordination_number": 4.27, "oxygen_bond_angstrom": 2.233, "share_of_its_oxygens_on_Si": 0.44, "share_of_its_oxygens_on_Hf": 0.56}}, "Si_O_Si_bridges": 43, "oxygens_on_one_Si": 10, "O_O_bonds": 0}, "structure_from_the_learned_potentials": {"cell_angstrom": [10.5, 10.5, 28.0], "elements": "O O O O O O Si O O O O Si O Si O O O O O O Si Si O O O Si O O Si Si O O Si O O O Si Si O O O Si O Si O Si O O O O O Si Si Si O O Si Si O Si O Si O Si O O O Si O O O Si O O O Hf O O O Hf Hf Hf O O O Hf Hf O O O O O O O O O O O Hf O O Hf O Hf O Hf O O Hf Hf O O Hf O O Hf Hf Hf O O O O O Hf Hf Hf O O O O O O Hf O O O Hf Hf O O Hf Hf O O O Gd O Gd O O O O Gd Gd", "tags": "1000110101101101010001000110101111010011010010111001100011011011001000101211222212112122121222211111122121122121211221122221211112122112111222121111111111", "positions_angstrom": [[9.906, 5.735, 13.162], [0.661, 9.747, 8.222], [6.392, 0.08, 5.957], [7.056, 6.276, 7.847], [9.756, 3.558, 11.617], [6.646, 4.379, 9.723], [3.548, 4.322, 8.469], [2.039, 7.931, 13.702], [1.014, 5.761, 5.599], [2.224, 8.361, 10.011], [4.651, 8.091, 14.149], [2.032, 4.522, 5.898], [5.599, 7.208, 9.996], [6.32, 8.733, 9.902], [0.21, 8.219, 6.104], [8.647, 2.207, 9.558], [8.786, 9.761, 6.947], [3.603, 5.487, 9.596], [6.623, 9.384, 8.371], [3.448, 2.837, 9.116], [7.683, 5.137, 8.778], [3.463, 7.188, 13.495], [4.848, 4.446, 7.5], [6.923, 8.059, 6.022], [3.56, 4.6, 5.246], [10.201, 6.461, 9.589], [5.09, 4.933, 11.611], [0.083, 6.417, 8.011], [0.855, 9.062, 9.663], [8.781, 2.547, 7.971], [7.69, 8.552, 10.845], [3.407, 5.682, 14.141], [10.349, 0.154, 12.092], [3.754, 7.097, 11.88], [0.452, 0.403, 5.844], [0.588, 5.623, 10.697], [10.4, 6.648, 6.4], [6.131, 1.59, 6.525], [10.149, 8.018, 9.972], [7.009, 9.832, 13.011], [1.228, 3.154, 5.449], [2.374, 4.429, 14.261], [7.602, 1.926, 7.084], [0.953, 1.858, 6.41], [9.66, 9.281, 12.71], [5.069, 4.354, 5.893], [8.725, 5.848, 9.78], [5.358, 9.724, 10.665], [7.162, 2.901, 11.738], [2.431, 1.623, 7.02], [10.278, 2.245, 7.464], [0.212, 4.797, 12.048], [8.654, 2.45, 11.155], [3.51, 1.493, 8.212], [5.62, 2.829, 5.573], [5.017, 1.381, 7.678], [8.074, 8.826, 12.399], [6.576, 4.379, 11.339], [8.871, 6.285, 5.914], [4.502, 6.23, 10.721], [0.678, 10.31, 10.746], [7.275, 6.494, 6.255], [7.514, 5.401, 12.141], [8.283, 5.945, 13.425], [2.263, 4.556, 7.51], [8.531, 4.134, 7.84], [9.037, 1.056, 11.829], [10.399, 9.663, 6.777], [6.222, 5.468, 5.5], [3.064, 0.186, 9.021], [0.884, 0.83, 13.074], [7.186, 9.444, 6.836], [0.667, 9.123, 18.602], [3.967, 10.303, 22.741], [6.023, 9.719, 17.872], [9.323, 7.92, 18.566], [9.203, 2.656, 20.74], [7.463, 7.863, 22.696], [7.469, 10.306, 22.744], [5.714, 3.904, 22.324], [5.746, 3.228, 18.633], [7.466, 1.246, 21.219], [6.051, 4.045, 16.602], [7.514, 1.639, 18.986], [3.964, 2.61, 22.691], [0.249, 0.229, 17.457], [3.969, 6.49, 21.218], [9.216, 0.126, 20.93], [9.205, 4.298, 16.985], [3.963, 5.053, 22.749], [8.864, 9.609, 17.54], [2.209, 2.65, 20.739], [0.469, 5.05, 22.754], [9.211, 7.904, 20.738], [5.718, 0.127, 20.927], [5.597, 1.729, 17.29], [7.775, 5.324, 14.803], [1.551, 7.101, 16.706], [0.392, 5.387, 17.063], [7.515, 7.087, 19.03], [8.11, 7.552, 13.453], [5.718, 9.155, 22.316], [5.712, 2.654, 20.736], [5.364, 9.92, 14.046], [7.464, 5.055, 22.753], [9.19, 2.991, 18.578], [6.059, 6.879, 16.885], [0.459, 2.608, 22.694], [9.213, 3.905, 22.328], [5.566, 7.802, 18.486], [5.718, 5.374, 20.934], [3.879, 1.356, 19.181], [7.466, 6.493, 21.224], [3.931, 6.689, 19.107], [0.775, 9.995, 15.662], [2.22, 9.152, 22.317], [0.47, 6.487, 21.221], [7.426, 0.546, 17.156], [3.858, 3.867, 18.433], [2.225, 7.899, 20.732], [7.458, 2.612, 22.697], [3.973, 7.861, 22.689], [9.217, 5.378, 20.942], [2.175, 7.678, 18.536], [3.966, 1.241, 21.216], [2.288, 2.714, 18.673], [0.394, 6.559, 19.033], [2.19, 1.262, 17.156], [0.391, 1.504, 19.11], [0.474, 7.858, 22.688], [7.461, 4.272, 18.746], [2.217, 5.372, 20.931], [9.217, 9.157, 22.322], [9.248, 1.607, 17.048], [9.362, 6.874, 16.788], [0.467, 10.299, 22.747], [7.456, 5.459, 16.79], [4.149, 0.24, 17.552], [0.715, 3.955, 18.455], [2.214, 0.124, 20.928], [0.465, 1.24, 21.221], [2.215, 3.904, 22.324], [3.934, 0.312, 13.055], [5.718, 7.903, 20.732], [4.21, 0.379, 15.571], [3.316, 9.943, 10.943], [3.636, 8.905, 17.968], [0.352, 8.062, 14.874], [3.243, 3.061, 14.573], [6.754, 0.748, 15.26], [1.305, 4.626, 15.473], [1.54, 4.302, 12.845], [2.298, 0.949, 14.582], [5.385, 2.561, 15.254]]}, "structure_after_r2SCAN": {"cell_angstrom": [10.5, 10.5, 28.0], "elements": "O O O O O O Si O O O O Si O Si O O O O O O Si Si O O O Si O O Si Si O O Si O O O Si Si O O O Si O Si O Si O O O O O Si Si Si O O Si Si O Si O Si O Si O O O Si O O O Si O O O Hf O O O Hf Hf Hf O O O Hf Hf O O O O O O O O O O O Hf O O Hf O Hf O Hf O O Hf Hf O O Hf O O Hf Hf Hf O O O O O Hf Hf Hf O O O O O O Hf O O O Hf Hf O O Hf Hf O O O Gd O Gd O O O O Gd Gd", "tags": "1000110101101101010001000110101111010011010010111001100011011011001000101211222212112122121222211111122121122121211221122221211112122112111222121111111111", "positions_angstrom": [[9.838, 5.566, 13.23], [0.661, 9.747, 8.222], [6.392, 0.08, 5.957], [7.056, 6.276, 7.847], [9.755, 3.497, 11.604], [6.622, 4.388, 9.71], [3.548, 4.322, 8.469], [1.94, 8.147, 13.455], [1.014, 5.761, 5.599], [2.188, 8.31, 9.963], [4.552, 8.374, 13.865], [2.032, 4.522, 5.898], [5.606, 7.223, 9.986], [6.335, 8.744, 9.907], [0.21, 8.219, 6.104], [8.593, 2.219, 9.551], [8.786, 9.761, 6.947], [3.6, 5.491, 9.582], [6.623, 9.384, 8.371], [3.448, 2.837, 9.116], [7.683, 5.137, 8.778], [3.366, 7.397, 13.357], [4.848, 4.446, 7.5], [6.923, 8.059, 6.022], [3.56, 4.6, 5.246], [10.199, 6.448, 9.588], [5.068, 4.976, 11.626], [0.083, 6.417, 8.011], [0.831, 9.035, 9.639], [8.781, 2.547, 7.971], [7.702, 8.541, 10.856], [3.299, 5.941, 14.11], [10.321, 0.224, 11.993], [3.682, 7.14, 11.776], [0.452, 0.403, 5.844], [0.555, 5.616, 10.73], [10.4, 6.648, 6.4], [6.131, 1.59, 6.525], [10.118, 8.005, 9.972], [7.102, 9.771, 13.128], [1.228, 3.154, 5.449], [2.384, 4.612, 14.236], [7.602, 1.926, 7.084], [0.953, 1.858, 6.41], [9.693, 9.337, 12.657], [5.069, 4.354, 5.893], [8.725, 5.83, 9.782], [5.405, 9.724, 10.743], [7.134, 2.954, 11.775], [2.431, 1.623, 7.02], [10.278, 2.245, 7.464], [0.186, 4.747, 12.054], [8.602, 2.45, 11.141], [3.51, 1.493, 8.212], [5.62, 2.829, 5.573], [5.017, 1.381, 7.678], [8.113, 8.816, 12.393], [6.545, 4.42, 11.312], [8.871, 6.285, 5.914], [4.482, 6.261, 10.684], [0.657, 10.304, 10.691], [7.275, 6.494, 6.255], [7.495, 5.474, 12.059], [8.232, 5.91, 13.404], [2.263, 4.556, 7.51], [8.531, 4.134, 7.84], [8.932, 1.019, 11.76], [10.399, 9.663, 6.777], [6.222, 5.468, 5.5], [3.064, 0.186, 9.021], [0.812, 1.038, 12.904], [7.186, 9.444, 6.836], [0.469, 9.385, 18.241], [3.776, 10.594, 22.391], [5.868, 10.048, 17.59], [9.157, 8.221, 18.225], [9.013, 2.948, 20.389], [7.272, 8.154, 22.345], [7.278, 10.597, 22.393], [5.524, 4.195, 21.973], [5.462, 3.474, 18.301], [7.275, 1.537, 20.868], [5.777, 4.488, 16.491], [7.302, 1.881, 18.656], [3.774, 2.902, 22.34], [0.062, 0.508, 17.122], [3.779, 6.782, 20.867], [9.026, 0.418, 20.579], [9.029, 4.606, 16.758], [3.773, 5.345, 22.399], [8.672, 9.901, 17.216], [2.019, 2.941, 20.388], [0.279, 5.341, 22.403], [9.02, 8.195, 20.388], [5.528, 0.419, 20.576], [5.404, 2.073, 16.836], [7.478, 5.293, 14.685], [1.418, 7.302, 16.437], [0.239, 5.633, 16.855], [7.349, 7.284, 18.662], [8.298, 7.535, 13.438], [5.528, 9.447, 21.965], [5.521, 2.945, 20.385], [5.294, 10.202, 13.801], [7.274, 5.346, 22.403], [8.987, 3.252, 18.276], [5.894, 7.25, 16.571], [0.269, 2.899, 22.344], [9.022, 4.196, 21.978], [5.365, 8.136, 18.166], [5.527, 5.666, 20.583], [3.78, 1.751, 18.844], [7.275, 6.785, 20.873], [3.757, 6.985, 18.776], [0.646, 10.26, 15.399], [2.029, 9.444, 21.966], [0.279, 6.779, 20.87], [7.237, 0.848, 16.834], [3.615, 4.208, 18.18], [2.035, 8.191, 20.381], [7.268, 2.903, 22.346], [3.782, 8.152, 22.339], [9.027, 5.669, 20.591], [2.02, 7.977, 18.212], [3.775, 1.533, 20.866], [2.096, 3.01, 18.334], [0.224, 6.856, 18.721], [2.054, 1.535, 16.86], [0.216, 1.763, 18.779], [0.284, 8.15, 22.337], [7.254, 4.496, 18.491], [2.027, 5.663, 20.58], [9.026, 9.448, 21.971], [9.054, 1.898, 16.734], [9.21, 7.139, 16.506], [0.277, 10.59, 22.396], [7.269, 5.794, 16.736], [4.014, 0.542, 17.242], [0.484, 4.225, 18.269], [2.023, 0.415, 20.577], [0.274, 1.531, 20.87], [2.025, 4.195, 21.973], [3.952, 0.706, 12.813], [5.528, 8.194, 20.381], [4.037, 0.219, 15.34], [3.301, 9.918, 10.919], [3.475, 9.252, 17.814], [0.176, 8.306, 14.598], [3.381, 3.32, 14.476], [6.586, 1.14, 14.924], [1.331, 4.683, 15.475], [1.542, 4.314, 12.847], [2.322, 1.227, 14.343], [5.627, 3.203, 14.78]]}, "run_times": ["melt and quench of 2 cells with the learned potential PET-MAD, 64 runs (154 atoms): 1,945 to 4,539 s each on 4 vCPUs (AMD EPYC, Intel Xeon).", "r²SCAN relaxation in VASP, 128 runs (154 atoms): 628 to 22,147 s each on 16 vCPUs (AMD EPYC, Intel Xeon).", "HSE06 single point in VASP, 4 runs (154 atoms): 990 to 1,889 s each on 16 vCPUs (AMD EPYC)."]}